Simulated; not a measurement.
{"formula": "Y2Si2O7", "space_group": "C2/m", "property": "point defect", "of": {"defect": "As on Si's site"}, "method": {"name": "HSE06 supercell at one k-point, with the atoms held where r²SCAN left them after a search in PBEsol, and corrected for its size", "program": "VASP 6.6.1, with our DFT code for the band gap and the permittivities, and pydefect 0.10.1 for the correction", "known_error": "Twenty donors' levels were 0.13 eV from measured ones on average, but the eight deeper than 0.1 eV were 0.3 off and the worst 1.2."}, "notes": ["Charges from +1 to −3 were calculated, in a supercell of 66 atoms whose images lie 9.5 Å apart. There, at one mean-value k-point, away from Γ, VASP relaxed 18 defect structures with PBEsol, and then, with r²SCAN, the best at each charge that the defect held. A relaxation stops, often at its first step in the second functional, once it is predicted to gain under 4 meV more in the first or 8 meV in the second, and that gain is counted. One that runs out of steps may have up to 50 meV left. The size correction (after Kumagai and Oba) uses a static permittivity of 8.1 to 9.4 by axis.", "Only the nearest neighbours are listed, so longer bonds may be left out.", "The remaining notes are on the crystal's structure and ground state.", "The gap in r²SCAN is typically 20 to 30% too narrow, by our tests."], "caution": "Some of these results are doubtful; see the notes after them.", "structure": {"cell": {"a": 6.884, "b": 8.992, "c": 4.732, "beta": 101.8}, "sites": [["Y", "4g", 0, 0.3065, 0], ["Si", "4i", 0.2179, 0, 0.4128], ["O", "2c", 0, 0, 0.5], ["O", "4i", 0.3798, 0, 0.7144], ["O", "8j", 0.2357, 0.1489, 0.2224]], "relaxed_in": "r²SCAN", "starting_structure": "a measured one from the Crystallography Open Database"}, "values": {"host_band_gap_eV": 6.59, "stable_charges": [1, -1, -3], "transition_levels": [{"charges": "+1/-1", "above_valence_band_eV": 3.93, "below_conduction_band_eV": 2.67}, {"charges": "-1/-3", "above_valence_band_eV": 6.02, "below_conduction_band_eV": 0.58}]}, "ground_state": {"method": "r²SCAN", "program": "our DFT code", "energy_above_hull_meV_per_atom": 0, "magnetic_order": "none"}, "notes_on_the_results": {"notes": ["VASP then ran HSE06 on five of the defect's structures and on the perfect cell, with the atoms held. Those are the states that were stable in r²SCAN or might become so, and the hybrid hasn't tested any other charge. The valence-band top is the perfect cell's highest level, moved by r²SCAN's step from its k-point to the true top, and the gap of 6.6 eV is HSE06's by our DFT code.", "As the Fermi level rises through the gap, the defect's charge goes from +1 to −1, then −3. (+1/−1) lies 3.93 eV above the valence-band top and 2.67 eV below the conduction-band bottom. It takes more than one electron at once (negative U), and there the charge 0 lies 0.45 eV higher. (−1/−3) lies 6.02 eV above the valence-band top and 0.58 eV below the conduction-band bottom. It takes more than one electron at once (negative U), and there the charge −2 lies 0.51 eV higher.", "Counting from the valence-band top, the study from r²SCAN's energies, in the same gap, has (+1/−1) at 3.82 eV; (−1/−3) at 5.86 eV.", "At a charge of +1, it has 4 O at 1.69 Å, where Si had 4 O at 1.63 Å. At a charge of −1, it has 4 O at 1.79 to 2.14 Å, where Si had 4 O at 1.63 Å, and lies 0.4 Å off the site, and one O atom has moved 1.2 Å off its site. At a charge of −3, it has 2 O at 1.83 to 1.88 Å, where Si had 4 O at 1.63 Å, and lies 0.6 Å off the site, and 2 O atoms have moved 1.2 to 1.4 Å off their sites.", "HSE06 often makes so wide a gap too narrow, by a few tenths of an eV or, in the widest, by over 2 eV, so levels may lie further from one edge or both than is given, and one just inside the true gap may be missed."]}, "run_times": {"this_property": ["Our DFT code, r²SCAN single point (11 atoms, 75 k-points): 4 s on 4 vCPUs (AMD EPYC).", "Our DFT code, HSE06 single point with band energies (11 atoms, 36 k-points, bands at 2 k-points): 18 s on 16 vCPUs (AMD EPYC).", "Our DFT code, r²SCAN single point with band energies (11 atoms, 150 k-points, bands at 4 k-points): 4 s on 4 vCPUs (AMD EPYC).", "Our DFT code, r²SCAN DFPT Γ-point phonons, permittivity and Born charges with their ground state (11 atoms, 75 k-points, 75-point k-mesh for the density and further k-points of its own for the field's response): 20 s on 16 vCPUs (AMD EPYC).", "pydefect, finite-size charge corrections, 23 runs: 2 to 3 s each on 4 vCPUs (AMD EPYC), summing to 56 s.", "Its runs, timed or not, include those on the perfect crystal, and the semilocal search for the defect's structures."]}}